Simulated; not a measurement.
{"material": "Pnnm Ti₂Se(100) on Pm-3n V₃Sn(100)", "family": "joints between two conductors", "design": {"substrate": "V3Sn", "film": "Ti2Se", "fit": 1}, "method": "One abrupt interface between two stoichiometric slabs in vacuum, at 0 K, with the film strained to the substrate. Indices are on the axes of each space group's standard setting. Each crystal was relaxed beforehand in r²SCAN+rVV10 in VASP. The learned potential PET-MAD ranked its faces and endings, and with D3 chose the arrangement, and but for magnetic metals and some other magnets set the film's thinning and inner displacements and each slab's far face, which DFT holds as they are. r²SCAN+rVV10 in our DFT code (PAW, 480 eV, dipole correction) relaxed up to 6 Å on each side of the interface, and the same atoms of each slab alone, for up to three pairs of endings. The values are those of the pair with the highest work of separation less the cost of its two cuts, which is the potential's less what the bare slabs gain in DFT.", "check_against_measurements": {"summary": "The works were compared with published values for 30 pairs. The 6 pairs of solid elements, whose values rest on estimated surface energies, were 0.27 J/m² off (root mean square), but the 24 of a metal on a carbide, nitride or boride, mostly measured as liquid drops and then raised by 28% (the median by which the solid metals' calculated surface energies exceed their liquids' measured surface tensions), were 1.3 J/m² too high on average, and their differences hardly beat predicting none (1.15 against 1.26 J/m²). The work functions of 41 faces, nearly all of elements, were 0.31 eV off, and 0.11 eV too low on average. Works between other compounds, and the distance, are unchecked. About a fifth of the library was added after this comparison: most of its magnets, ordered alloys and semimetals, every crystal of over 24 atoms, and those with Pr, Nd or a noble gas.", "properties": {"work of separation": {"bar": "missed, with an error in a change of 1.18 J/m², against a bar of 0.45 and 1.44 for predicting no change", "least_change_taken_as_resolved": "1.45 J/m²"}, "contact potential": {"bar": "missed, with an error in a change of 0.41 eV, against a bar of 0.30 and 0.82 for predicting no change", "least_change_taken_as_resolved": "0.45 eV"}}}, "warnings": ["Only those faces of Ti₂Se that have small cells were tried, so it may have one of lower energy.", "Nothing tests how far the two crystals would react in time, or whether this interface could be grown. Other faces, endings or oxygen contents can give very different values."], "caution": "Some of these results are doubtful; see the notes after them.", "substrate": {"formula": "V3Sn", "space_group": "Pm-3n", "lattice_lengths_A": [4.928, 4.928, 4.928], "face": "(100)", "cells_in_the_ending": 1, "outer_planes_before_relaxing": "V, V₂Sn at 1.2 Å, V at 2.5 Å", "on_the_relaxed_bare_face": "each element's outermost atom lies at a depth of 0.0 Å for V and 0.8 Å for Sn", "bare_work_function_eV": 3.71}, "film": {"formula": "Ti2Se", "space_group": "Pnnm", "lattice_lengths_A": [11.706, 14.487, 3.431], "face": "(100)", "cells_in_the_ending": 1, "outer_planes_before_relaxing": "TiSe, Ti at 0.5 Å, Ti₂ at 1.0 Å, TiSe at 1.3 Å", "on_the_relaxed_bare_face": "each element's outermost atom lies at a depth of 0.0 Å for Se and 0.4 Å for Ti", "note": "The lattice lengths are the unstrained crystal's, and the bare levels the strained film's.", "bare_work_function_eV": 3.87}, "fit": "2 cells of Ti₂Se(100) on 4 of V₃Sn(100), with [001] along [011], in 97.1 Å² and 152 atoms; the film is strained by +1.6% and −3.8% in the plane and +1.0% along its normal", "values": {"work_of_separation_J_per_m2": 2.95, "shortest_distance_across_A": 2.36, "contact_potential_eV": 0.16}, "standard_errors": {}, "definitions": {"work_of_separation_J_per_m2": "The energy to part the interface into two relaxed slabs, with the film still strained.", "shortest_distance_across_A": "The shortest distance between an atom of the substrate and one of the film.", "contact_potential_eV": "The film's work function less the substrate's, on the bare faces that join."}, "search": ["the learned potential PET-MAD, with D3's dispersion, relaxed 96 placings of 6 pairs of endings, and has a work of separation of 3.45 J/m² for this one", "V₃Sn ends, before relaxing and in one cell of its face, in V, V₂Sn at 1.2 Å, V at 2.5 Å", "Ti₂Se ends, before relaxing and in one cell of its face, in TiSe, Ti at 0.5 Å, Ti₂ at 1.0 Å, TiSe at 1.3 Å"], "other_endings": ["in the same DFT with V₃Sn ending in V₂Sn, V at 1.2 Å, V₂Sn at 2.5 Å, which ranks 0.23 J/m² behind: contact potential −0.57 eV and work of separation 2.70 J/m², with a bare work function of 4.44 eV for V₃Sn and Se–V nearest across (its joined cell's furthest atom, of Ti, moved 0.55 Å)", "in the same DFT with Ti₂Se ending in Se, TiSe at 0.8 Å, Ti at 1.3 Å, Ti₂ at 1.8 Å (the cut goes through a plane of Se₂, and leaves it partly filled, with Se), which ranks 0.85 J/m² behind: contact potential +0.42 eV and work of separation 2.07 J/m², with a bare work function of 4.13 eV for Ti₂Se and Se–V nearest across (its joined cell's furthest atom, of V, moved 1.53 Å; less sure, for a rearranged joined cell)"], "bonding": "shortest distance across 2.36 Å (Se–V, the film's atom first); contacts within 1.17 times their covalent radii and 0.7 Å of both atoms' shortest: Se–V 8.2 per nm² at 2.36–2.73 Å, Ti–V 27.8 per nm² at 2.38–3.32 Å, Ti–Sn 8.2 per nm² at 2.90–3.20 Å, Se–Sn 1.0 per nm² at 3.00 Å", "structure": {"cell_A": [[4.928, 4.928, 0.0], [-9.855, 9.855, 0.0], [0.0, 0.0, 38.4]], "symbols": "V V Sn V V V Sn V V V Sn V V V Sn V V V Sn V V V Sn V V V Sn V V V Sn V V V Sn V V V Sn V V V Sn V V V Sn V V V Sn V V V Sn V V V Sn V V V Sn V V V Sn V V V Sn V V V Sn V V V Sn V Se Se Ti Se Ti Ti Ti Ti Se Ti Ti Se Ti Ti Ti Ti Se Ti Se Se Ti Se Ti Ti Ti Ti Se Ti Ti Se Ti Ti Ti Ti Se Ti Se Se Ti Se Ti Ti Ti Ti Se Ti Ti Se Ti Ti Ti Ti Se Ti Se Se Ti Se Ti Ti Ti Ti Se Ti Ti Se Ti Ti Ti Ti Se Ti", "substrate_atoms": 80, "positions_from_the_learned_potential_A": [[-3.98, 4.91, 7.86], [-0.96, 4.91, 7.86], [-2.47, 7.37, 7.64], [-4.93, 7.38, 8.98], [-2.47, 6.18, 10.22], [-2.47, 8.58, 10.21], [-0.0, 9.84, 10.34], [-4.93, 7.38, 11.45], [-3.7, 4.93, 12.72], [-1.23, 4.93, 12.72], [-2.46, 7.39, 12.72], [-4.92, 7.29, 13.92], [-2.49, 6.04, 14.98], [-2.45, 8.57, 15.15], [0.01, 9.77, 15.27], [-4.97, 7.34, 16.32], [-3.8, 4.76, 18.0], [-0.98, 4.78, 18.3], [-2.38, 7.04, 17.48], [-4.88, 7.94, 18.43], [-3.98, 9.84, 7.86], [-0.96, 9.84, 7.86], [-2.47, 12.3, 7.64], [-4.93, 12.31, 8.98], [-2.47, 11.11, 10.22], [-7.4, 8.58, 10.21], [-4.93, 9.84, 10.34], [-4.93, 12.31, 11.45], [-3.7, 9.86, 12.72], [-1.23, 9.86, 12.72], [-2.46, 12.32, 12.72], [-4.93, 12.3, 13.93], [-2.44, 11.04, 15.16], [-7.43, 8.6, 15.17], [-4.92, 9.83, 15.02], [-4.99, 12.27, 16.48], [-3.48, 9.66, 17.22], [-1.14, 9.79, 17.85], [-2.61, 12.32, 17.74], [-4.75, 10.74, 18.94], [-8.91, 9.84, 7.86], [-5.88, 9.84, 7.86], [-7.4, 12.3, 7.64], [-0.0, 2.45, 8.98], [-7.4, 11.11, 10.22], [2.46, 3.66, 10.21], [-4.93, 14.77, 10.34], [-0.0, 2.45, 11.45], [-8.62, 9.86, 12.72], [-6.16, 9.86, 12.72], [2.46, 2.46, 12.72], [0.0, 2.49, 13.97], [-7.42, 11.09, 15.2], [2.43, 3.63, 15.26], [4.87, 4.9, 15.06], [0.05, 2.39, 16.44], [-8.67, 9.84, 17.33], [-6.19, 9.76, 17.26], [-7.35, 12.25, 17.92], [-0.05, 1.5, 18.79], [0.95, 4.91, 7.86], [3.97, 4.91, 7.86], [2.46, 7.37, 7.64], [-0.0, 7.38, 8.98], [2.46, 6.18, 10.22], [-2.47, 3.66, 10.21], [-0.0, 4.91, 10.34], [-0.0, 7.38, 11.45], [1.23, 4.93, 12.72], [3.7, 4.93, 12.72], [2.46, 7.39, 12.72], [-0.0, 7.33, 13.99], [2.44, 6.17, 15.2], [-2.46, 3.6, 15.24], [-0.02, 4.91, 15.33], [0.13, 7.38, 16.54], [1.14, 4.88, 17.97], [3.61, 4.86, 17.42], [-2.36, 2.42, 17.8], [0.1, 7.29, 18.84], [1.3, 7.2, 30.76], [-4.98, 11.01, 30.42], [-1.04, 7.07, 29.77], [3.64, 4.85, 30.08], [1.11, 4.92, 29.41], [-3.39, 9.42, 29.0], [-6.49, 12.52, 28.75], [-3.63, 12.13, 28.68], [-0.86, 9.35, 28.7], [1.02, 7.48, 28.07], [3.13, 5.37, 27.46], [-4.92, 13.42, 26.94], [-2.11, 10.6, 26.76], [-1.75, 7.78, 26.74], [-4.84, 10.88, 26.4], [0.61, 5.42, 26.07], [0.54, 7.95, 25.57], [2.82, 3.21, 25.56], [-3.23, 9.26, 24.94], [2.88, 5.63, 24.74], [-0.84, 9.34, 24.07], [-5.61, 11.64, 24.11], [-3.08, 11.58, 23.75], [1.31, 7.2, 23.17], [-5.47, 14.01, 22.98], [1.57, 4.48, 22.88], [-1.22, 7.2, 22.62], [-3.0, 9.13, 22.33], [-5.17, 11.23, 21.62], [2.95, 3.16, 21.15], [0.05, 5.82, 20.75], [-0.48, 8.79, 20.77], [2.79, 5.63, 20.37], [-2.63, 11.4, 20.47], [-2.89, 8.99, 19.7], [-4.88, 13.35, 19.5], [-1.17, 4.74, 30.76], [-7.44, 8.54, 30.42], [-3.5, 4.61, 29.77], [1.18, 2.39, 30.08], [-1.35, 2.46, 29.41], [-5.85, 6.96, 29.0], [-8.95, 10.06, 28.75], [-6.09, 9.66, 28.68], [-3.32, 6.89, 28.7], [-1.44, 5.01, 28.07], [0.66, 2.91, 27.46], [-7.38, 10.95, 26.94], [-4.57, 8.14, 26.76], [-4.21, 5.31, 26.74], [-7.31, 8.41, 26.4], [-1.85, 2.95, 26.07], [-1.92, 5.49, 25.57], [0.36, 0.75, 25.56], [-5.7, 6.79, 24.96], [0.42, 3.15, 24.73], [-3.33, 6.87, 24.04], [-8.07, 9.2, 24.18], [-5.52, 9.1, 23.74], [-1.17, 4.7, 23.15], [-7.94, 11.48, 22.96], [-0.9, 2.01, 22.84], [-3.62, 4.73, 22.52], [-5.56, 6.51, 22.4], [-7.75, 8.66, 21.83], [0.46, 0.67, 21.08], [-2.38, 3.53, 20.49], [-2.68, 6.45, 20.54], [0.48, 3.28, 20.49], [-5.2, 8.62, 20.88], [-5.08, 6.11, 19.9], [-7.3, 9.88, 19.6]], "relaxed_positions_A": [[-3.98, 4.91, 7.86], [-0.96, 4.91, 7.86], [-2.47, 7.37, 7.64], [-4.93, 7.38, 8.98], [-2.47, 6.18, 10.22], [-2.47, 8.58, 10.21], [-0.0, 9.84, 10.34], [-4.93, 7.38, 11.45], [-3.7, 4.93, 12.72], [-1.23, 4.93, 12.72], [-2.46, 7.39, 12.72], [-4.92, 7.3, 13.93], [-2.47, 6.06, 15.03], [-2.45, 8.55, 15.2], [0.0, 9.79, 15.26], [-4.97, 7.36, 16.34], [-3.84, 4.74, 17.99], [-1.0, 4.78, 18.32], [-2.39, 7.04, 17.53], [-4.88, 7.98, 18.5], [-3.98, 9.84, 7.86], [-0.96, 9.84, 7.86], [-2.47, 12.3, 7.64], [-4.93, 12.31, 8.98], [-2.47, 11.11, 10.22], [-7.4, 8.58, 10.21], [-4.93, 9.84, 10.34], [-4.93, 12.31, 11.45], [-3.7, 9.86, 12.72], [-1.23, 9.86, 12.72], [-2.46, 12.32, 12.72], [-4.94, 12.29, 13.94], [-2.47, 11.06, 15.18], [-7.41, 8.58, 15.2], [-4.93, 9.82, 15.03], [-4.98, 12.26, 16.47], [-3.49, 9.65, 17.24], [-1.16, 9.85, 17.83], [-2.6, 12.34, 17.76], [-4.75, 10.74, 18.98], [-8.91, 9.84, 7.86], [-5.88, 9.84, 7.86], [-7.4, 12.3, 7.64], [-0.0, 2.45, 8.98], [-7.4, 11.11, 10.22], [2.46, 3.66, 10.21], [-4.93, 14.77, 10.34], [-0.0, 2.45, 11.45], [-8.62, 9.86, 12.72], [-6.16, 9.86, 12.72], [2.46, 2.46, 12.72], [0.0, 2.47, 13.99], [-7.41, 11.11, 15.2], [2.43, 3.61, 15.25], [4.89, 4.88, 15.08], [0.02, 2.38, 16.43], [-8.67, 9.88, 17.38], [-6.18, 9.78, 17.3], [-7.35, 12.26, 17.87], [-0.04, 1.51, 18.83], [0.95, 4.91, 7.86], [3.97, 4.91, 7.86], [2.46, 7.37, 7.64], [-0.0, 7.38, 8.98], [2.46, 6.18, 10.22], [-2.47, 3.66, 10.21], [-0.0, 4.91, 10.34], [-0.0, 7.38, 11.45], [1.23, 4.93, 12.72], [3.7, 4.93, 12.72], [2.46, 7.39, 12.72], [0.01, 7.32, 13.99], [2.46, 6.18, 15.22], [-2.47, 3.6, 15.23], [-0.01, 4.91, 15.34], [0.11, 7.4, 16.56], [1.14, 4.89, 17.99], [3.64, 4.89, 17.47], [-2.36, 2.43, 17.81], [0.12, 7.23, 18.89], [1.3, 7.2, 30.87], [-4.97, 11.01, 30.53], [-1.03, 7.07, 29.88], [3.65, 4.85, 30.18], [1.11, 4.92, 29.52], [-3.39, 9.42, 29.11], [-6.48, 12.52, 28.86], [-3.62, 12.13, 28.78], [-0.85, 9.35, 28.81], [1.02, 7.48, 28.18], [3.13, 5.37, 27.57], [-4.91, 13.42, 27.05], [-2.1, 10.6, 26.87], [-1.74, 7.78, 26.85], [-4.84, 10.88, 26.51], [0.62, 5.42, 26.18], [0.55, 7.95, 25.68], [2.83, 3.21, 25.67], [-3.21, 9.25, 25.04], [2.89, 5.62, 24.84], [-0.82, 9.33, 24.13], [-5.61, 11.66, 24.2], [-3.08, 11.59, 23.86], [1.32, 7.19, 23.24], [-5.47, 14.01, 23.04], [1.57, 4.48, 22.97], [-1.21, 7.22, 22.67], [-2.98, 9.15, 22.42], [-5.16, 11.24, 21.68], [2.93, 3.16, 21.18], [0.05, 5.84, 20.82], [-0.45, 8.8, 20.82], [2.77, 5.63, 20.38], [-2.63, 11.4, 20.5], [-2.86, 8.98, 19.77], [-4.87, 13.38, 19.53], [-1.16, 4.74, 30.87], [-7.44, 8.54, 30.53], [-3.5, 4.61, 29.88], [1.18, 2.39, 30.18], [-1.35, 2.46, 29.52], [-5.85, 6.96, 29.11], [-8.95, 10.06, 28.86], [-6.09, 9.66, 28.78], [-3.32, 6.89, 28.81], [-1.44, 5.01, 28.18], [0.67, 2.91, 27.57], [-7.38, 10.95, 27.05], [-4.57, 8.14, 26.87], [-4.21, 5.31, 26.85], [-7.3, 8.41, 26.51], [-1.85, 2.95, 26.18], [-1.92, 5.49, 25.68], [0.36, 0.75, 25.67], [-5.68, 6.78, 25.06], [0.42, 3.15, 24.84], [-3.31, 6.86, 24.1], [-8.06, 9.19, 24.27], [-5.52, 9.11, 23.83], [-1.16, 4.7, 23.23], [-7.94, 11.48, 23.02], [-0.89, 2.01, 22.94], [-3.62, 4.73, 22.58], [-5.54, 6.52, 22.47], [-7.74, 8.66, 21.88], [0.44, 0.66, 21.14], [-2.39, 3.54, 20.5], [-2.69, 6.44, 20.6], [0.46, 3.28, 20.51], [-5.18, 8.64, 20.97], [-5.08, 6.12, 19.94], [-7.27, 9.93, 19.68]], "largest_force_eV_per_A": 0.072}, "notes_on_the_results": {"warnings": ["The joined cell has rearranged, moving an atom of V in V₃Sn by 1.6 Å, and another search could end elsewhere."]}, "run_times": ["structure search with the learned potential PET-MAD and D3 (152 atoms): 513 s on 16 vCPUs (AMD EPYC).", "r²SCAN+rVV10 relaxation of a slab in our DFT code, 8 runs (72 to 152 atoms): 97 to 885 s each on 16 vCPUs (AMD EPYC, Intel Xeon).", "r²SCAN+rVV10 single point of a slab in our DFT code, 7 runs (72 to 152 atoms): 95 to 418 s each on 16 vCPUs (AMD EPYC)."]}